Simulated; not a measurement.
{"formula": "Sn4O(PO4)2", "space_group": "P2_1/c", "property": "large polarons", "method": {"name": "r²SCAN, by Fröhlich's model and Feynman's solution of it, from the band masses, the Born charges and the vibrations at Γ", "program": "dft", "known_error": "In our tests on six simple semiconductors and halides, the electrons' coupling lay within 20% of the value that follows from measurements in five (listed by Devreese, arXiv:cond-mat/0004497) and was half of it in CuCl (whose measured phonon we took from memory), and holes, edges of d or f bands and compounds of Pb, Bi or Po weren't tested."}, "notes": ["Spin–orbit coupling is left out. Where an edge is made of the levels of Sn, other than s levels, it can change that carrier's mass severalfold, and the other values change with the mass.", "Masses are in electron masses, at the polar phonons' energy from each band edge, and α is the Fröhlich coupling. The model leaves out short-range forces, which can trap a carrier whatever its α.", "Here k is in the reciprocal vectors of the cell that is given.", "The remaining notes are on the crystal's structure and ground state.", "The gap in r²SCAN is typically 20 to 30% too narrow, by our tests."], "caution": "Some of these results are doubtful; see the notes after them.", "values": {"electron_frohlich_coupling": null, "electron_polaron_binding_meV": null, "electron_polaron_mass_m_e": null, "hole_frohlich_coupling": 4.73, "hole_polaron_binding_meV": 244, "hole_polaron_mass_m_e": 11, "mean_longitudinal_polar_phonon_meV": 48}, "structure": {"cell": {"a": 7.432, "b": 9.544, "c": 14.729, "beta": 110.93}, "sites": [["Sn", "4e", 0.1021, 0.178, 0.3992], ["Sn", "4e", 0.166, 0.1228, 0.6712], ["Sn", "4e", 0.3455, 0.0222, 0.1187], ["Sn", "4e", 0.3566, 0.6647, 0.9048], ["P", "4e", 0.0718, 0.5735, 0.3375], ["P", "4e", 0.4044, 0.6611, 0.146], ["O", "4e", 0.02, 0.188, 0.2429], ["O", "4e", 0.0832, 0.5159, 0.6447], ["O", "4e", 0.1151, 0.5402, 0.8846], ["O", "4e", 0.1876, 0.6578, 0.4289], ["O", "4e", 0.1934, 0.6101, 0.1239], ["O", "4e", 0.206, 0.0225, 0.8063], ["O", "4e", 0.4214, 0.6831, 0.6697], ["O", "4e", 0.4639, 0.0749, 0.269], ["O", "4e", 0.4638, 0.6265, 0.0582]], "relaxed_in": "r²SCAN", "starting_structure": "a calculated one from the Materials Project"}, "ground_state": {"method": "r²SCAN", "program": "dft", "energy_above_hull_meV_per_atom": 2, "magnetic_order": "none"}, "notes_on_the_results": {"notes": ["ε∞ is 3.96 and ε₀ is 10.6, and 1/ε∞ − 1/ε₀, as a mean over directions, is 0.157. The longitudinal polar modes that screen most lie between 21 and 136 meV. One mean stands for them only roughly.", "Electrons, at a point near k = (0, 0.4, 0): the conductivity mass is 1.6, and α uses ⟨√m⟩² = 1.7. Summed over the polar modes, α is 3.75, and with a mean phonon of 48 meV the length √(ħ/2mω) is 6.8 Å. The polaron is bound by 189 meV, and its mass is 4.4. With the band's anisotropy, the coupling adds to the polaron's mass, to first order, as α = 4.42 would in a round band. By direction and band, the masses run from about 0.83 to 4.7 or more, so one mass stands for them only roughly. The conductivity mass and the polaron's mass are unsure, since they depend on how the band is interpolated and averaged between the calculated directions. The band is no ellipsoid, and by a rough estimate its warping could change the polaron's mass by a tenth to a fifth. None of these numbers for the electrons counts as a value, since in r²SCAN another valley at a point near k = (0.37, 0, −0.22), or a flat stretch of the band, lies within 0.05 eV of their edge, and the model leaves that out.", "Holes, at a point near k = (0.26, 0, 0.04): the conductivity mass is 2.9, and α uses ⟨√m⟩² = 2.8. Summed over the polar modes, α is 4.73, and with a mean phonon of 48 meV the length √(ħ/2mω) is 5.4 Å. The polaron is bound by 244 meV, and its mass is 11. By direction and band, the masses run from about 1.5 to 6.5 or more, so one mass stands for them only roughly. So heavy a carrier, with so short a length, may really be a small polaron, which this model doesn't describe.", "Each band within 0.12 eV of an edge is calculated out to 0.4 Å⁻¹ from it, and interpolated smoothly between the calculated directions. The conductivity mass is from the carriers' mean squared speed in those bands, by Boltzmann's weights. Their kT is set to two fifths of the phonons' energy, so that a parabolic band's current would be carried at that energy.", "For the coupling and the range of masses, a band is taken as a parabola in each direction, which understates α and the polaron's mass where it flattens further out. Where it doesn't reach the phonons' energy, the parabola is fitted where it comes nearest to that, and is rough. In the coupling, a split-off band counts by its Boltzmann factor at 300 K, or is left out if it's over 0.04 eV away and flat in some direction. A polaron's mass is the conductivity mass times the factor that Feynman's whole solution gives for the ellipsoid that best fits its band."]}, "run_times": {"this_property": ["r²SCAN DFPT Γ-point phonons, permittivity and Born charges with their ground state (60 atoms, 12 k-points, further k-points of its own for the field's response): 10 min on 16 vCPUs (Intel Xeon).", "r²SCAN single point with band energies, 4 runs (60 atoms, 12 k-points): from 12 s (bands at 1 k-point) to 2.5 min (bands at 197 k-points) on 16 vCPUs (AMD EPYC), summing to 5.2 min.", "r²SCAN single point with band energies (60 atoms, 12 k-points, bands at 197 k-points): 6.8 min on 16 vCPUs (Intel Xeon).", "Together these used 5.9 vCPU-hours."]}}